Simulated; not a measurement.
{"formula": "Nb5CrRu4", "space_group": "P4/mmm", "property": "electric field gradients and quadrupole couplings", "method": {"name": "r²SCAN", "program": "dft", "known_error": "In our tests on 74 crystals, none a known magnet or with a U, 83 quadrupole couplings lay typically 10% from the measured ones, but small ones can be far off, and in four salts with nearly degenerate d orbitals Fe's Mössbauer splittings were mostly 1.6 to 3 times too large."}, "notes": ["The gradients are for atoms at rest. Vzz is the tensor's principal value of largest size. A coupling is the size of eQVzz/h, for the isotope's tabulated quadrupole moment Q (Stone, IAEA, INDC(NDS)-0833, 2021). A site's number counts its element's sites in the structure's order.", "The gradients are those of the magnetic state, whose order, uneven filling of the orbitals or slight distortion can give a site a gradient or an asymmetry that the structure's symmetry forbids. Where it makes a site's atoms differ, the largest is given. An NQR line leaves out the hyperfine field of that order, which would split it.", "The remaining notes are on the crystal's structure and ground state.", "r²SCAN puts the magnetic metals Cr, Fe and Co too low in energy beside many of their compounds, so one that has been made can seem unstable, most of all where that element is among its competing phases."], "caution": "Some of these results are doubtful; see the notes after them.", "structure": {"cell": {"a": 3.097, "c": 16.285}, "sites": [["Nb", "1a", 0, 0, 0], ["Nb", "2g", 0, 0, 0.2055], ["Nb", "2g", 0, 0, 0.4081], ["Cr", "1d", 0.5, 0.5, 0.5], ["Ru", "2h", 0.5, 0.5, 0.1137], ["Ru", "2h", 0.5, 0.5, 0.3056]], "relaxed_in": "r²SCAN", "starting_structure": "a calculated one from the Alexandria database"}, "values": {"sites": {"Nb1": {"Vzz_1e21_V_per_m2": -1.33, "asymmetry": 0.0, "Vzz_axis": "along c", "isotope": "93Nb", "quadrupole_coupling_size_MHz": 10.3, "highest_NQR_line_MHz": 1.71}, "Nb2": {"Vzz_1e21_V_per_m2": 1.79, "asymmetry": 0.0, "Vzz_axis": "along c", "isotope": "93Nb", "quadrupole_coupling_size_MHz": 13.8, "highest_NQR_line_MHz": 2.31}, "Nb3": {"Vzz_1e21_V_per_m2": -0.56, "asymmetry": 0.0, "Vzz_axis": "along c", "isotope": "93Nb", "quadrupole_coupling_size_MHz": 4.36, "highest_NQR_line_MHz": 0.726}, "Cr": {"Vzz_1e21_V_per_m2": 2.87, "asymmetry": 0.0, "isotope": "53Cr", "quadrupole_coupling_size_MHz": 10.4, "highest_NQR_line_MHz": 5.21}, "Ru1": {"Vzz_1e21_V_per_m2": -2.94, "asymmetry": 0.0, "isotope": "101Ru", "quadrupole_coupling_size_MHz": 32.7, "highest_NQR_line_MHz": 9.82}, "Ru2": {"Vzz_1e21_V_per_m2": -0.43, "asymmetry": 0.0, "isotope": "101Ru", "quadrupole_coupling_size_MHz": 4.8, "highest_NQR_line_MHz": 1.44}}}, "ground_state": {"method": "r²SCAN", "program": "dft", "energy_above_hull_meV_per_atom": 66, "magnetic_order": "ferromagnetic", "kind_of_order_is_decided_in_this_method": false}, "notes_on_the_results": {"notes": ["By Löwdin's projections, Nb1's d orbitals hold 4.16 electrons, and dxy + dx²−y² − (dxz + dyz)/2 − dz² is −0.03, with z along the axis of Vzz; Nb2's d orbitals hold 4.12 electrons, and dxy + dx²−y² − (dxz + dyz)/2 − dz² is +0.06, with z along the axis of Vzz; Nb3's d orbitals hold 4.20 electrons, and dxy + dx²−y² − (dxz + dyz)/2 − dz² is 0.00, with z along the axis of Vzz. These counts move charge from anions to cations, so they compare only between sites with like neighbours, and to about 0.03 electron. A positive imbalance makes Vzz more positive, but uneven p orbitals, which aren't counted, often outweigh it.", "At Cr, Ru1 and Ru2, a coarser mesh of k-points may change the gradient by up to a quarter, or by 0.04 × 10²¹ V/m² where it is small.", "The remaining notes are on the crystal's structure and ground state.", "The magnetic order is undecided, since the lowest states are too close to rank with confidence. DFT often gives a metal weak moments that the real one lacks, so this one's may not be real."]}, "run_times": {"this_property": ["r²SCAN single point with electric field gradients, 2 runs (10 atoms, spin-polarised): 58 s (1,350 k-points) and 1.7 min (2,646 k-points) on 16 vCPUs (AMD EPYC).", "r²SCAN single point (10 atoms, 576 k-points, spin-polarised): 27 s on 16 vCPUs (AMD EPYC).", "Together these used 50 vCPU-minutes."]}}